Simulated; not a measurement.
{"formula": "Ba3BPS7", "space_group": "Pnma", "property": "Bader charges", "method": {"name": "r²SCAN+rVV10, with Bader's analysis of the density", "program": "our DFT code", "known_error": "In our tests on over 100 crystals, our DFT code's and VASP's mean charges of an element differed by 0.01 e in the median, and by about 0.3 e at most, in perchlorates, where our DFT code's match a calculation with all the electrons."}, "notes": ["Sites are numbered by element in the order of the structure's list, and are given only where an element's atoms differ by 0.05 e or more.", "A Bader charge is not an oxidation state: in a salt it's usually smaller, and in an alloy it also counts how the atoms share the space.", "Our own script averages the atoms' charges, and gives any maximum of the density on a bond between two like atoms of a non-metal or metalloid to those atoms.", "The remaining notes are on the crystal's structure and ground state.", "The gap in r²SCAN+rVV10 is typically 20 to 30% too narrow, by our tests."], "values": {"mean_charges_e": {"Ba": 1.52, "B": 1.75, "P": 1.63, "S": -1.13}, "charges_of_unlike_sites_e": {"S1": -1.0, "S2": -1.36, "S3": -0.98, "S4": -0.98, "S5": -1.32}, "mean_basin_volumes_Å3": {"Ba": 26.5, "B": 4.7, "P": 9.8, "S": 30.4}}, "structure": {"cell": {"a": 8.809, "b": 6.583, "c": 21.145}, "sites": [["Ba", "4c", 0.0054, 0.25, 0.1016], ["Ba", "4c", 0.4125, 0.25, 0.7753], ["Ba", "4c", 0.4891, 0.25, 0.076], ["B", "4c", 0.2599, 0.25, 0.2259], ["P", "4c", 0.2401, 0.25, 0.9433], ["S", "4c", 0.0939, 0.25, 0.8685], ["S", "4c", 0.2067, 0.25, 0.3094], ["S", "4c", 0.4655, 0.25, 0.9189], ["S", "8d", 0.213, 0.5023, 0.998], ["S", "8d", 0.2215, 0.5152, 0.6814]], "relaxed_in": "r²SCAN+rVV10", "starting_structure": "a measured one from the Crystallography Open Database"}, "ground_state": {"method": "r²SCAN+rVV10", "program": "our DFT code", "energy_above_hull_meV_per_atom": 0, "magnetic_order": "none"}, "run_times": {"this_property": ["Our DFT code, r²SCAN+rVV10 single point with Bader charges (48 atoms, 40 k-points): 31 s on 16 vCPUs (AMD EPYC)."]}}